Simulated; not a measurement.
{"title": "The resistivity that dilute Hf adds to NiSi", "method": "Plane-wave PAW DFT in our DFT code, at 570 eV with a Fermi–Dirac smearing of 0.1 eV. In a small cell of 64 sites, r²SCAN relaxed each defect from one or more shaken starts with no symmetry, and the lowest end was searched for lower electronic and magnetic states in each functional but LAK, which is run without spin, and only where r²SCAN finds no moment. A moment that gains under 0.01 eV is dropped. That form, and up to two within 0.2 eV of it, were then relaxed with their symmetry held in a large cell of 192 sites at the crystal's own lattice, which chose between them. The resistivity is that of a lone defect in the infinite metal, to all orders in the large cell's self-consistent potential (on 3×3×3 k-points), and is averaged over its equivalent sites and orientations. One at.% is one defect for each 100 of the crystal's atoms. PBEsol, RPBE and LAK take the same structure, scaled to their own volume of the crystal. It's the cold, dilute limit, with no phonons, clusters or Kondo effect, and with no spin–orbit coupling unless that is named.", "our tests": "In our r²SCAN tests on about ten symmetric defects in six good metals, a denser mesh or a smearing of 0.04 eV changed the resistivity by at most 2%, and a cell of half the size by at most 4% (or 5% for one very weak scatterer). On 28 impurities' places, about twice as many fresh starts of the same kinds found nothing lower by more than about 0.01 eV, but other kinds of start often did. The functionals' spread is no bound on the error. Where H, B, C, N, O, F, P, S, Cl or Ar stands for a host atom, it was also searched from farther off that site. That found a lower form or pair at about one site in five, as their records say. Other guests had that search only in a few roomy hosts. About 600 of the searched sites also had a wider search in VASP, which led to a still lower form or pair at about 4% of them, so some of the rest probably have one too.", "lab check": "This method passed its lab check on elemental metals. The main method differed from the measured residual resistivities of 67 solutes and vacancies, in 12 elemental metals, by 30% on average, where our limit for passing is 35%. The 6 vacancies were off by a factor of 1.6 on average (5 too high), and the 12 solutes in cobalt by a factor of 1.6 on average (11 too low). The worst was a magnetic solute, too low by a factor of 4.9 in r²SCAN, but within a quarter in three other functionals. The main method differed from 6 less certain values, among them Ru's only two, by a factor of 2.3 on average. We found no measurement for Rh, Ir or a compound.", "host": {"formula": "NiSi", "structure": "MnP type", "space group": "Pnma (62)", "a, b and c in r²SCAN, Å": [5.112, 3.343, 5.573]}, "defects": [{"defect": "Hf on the Ni site", "the added resistivity in the dilute limit, in µΩ·cm per at.%, as a mean over directions": {"r²SCAN": 43.3, "PBEsol": 43.4, "RPBE": 43.1, "LAK": 42.9}, "the methods' range, as % of their mean": 1, "that resistivity along each axis, in r²SCAN": {"a": 34.3, "b": 48.3, "c": 47.2}, "that resistivity from the small cell, in r²SCAN": {"relaxed": 43.6, "with the host's atoms left on their sites": 40.8, "relaxed, with spin–orbit coupling": 43.7}, "the relaxed defect, in r²SCAN": {"nearest atoms' distances from it, Å (and those of their sites in the perfect crystal)": ["1 Si at 2.50 (2.22)", "2 Si at 2.55 (2.25)", "2 Si at 2.58 (2.51)", "1 Ni at 2.60 (2.59)", "1 Si at 2.64 (2.55)", "2 Ni at 2.65 (2.51)", "1 Ni at 2.86 (2.85)"], "largest move of a host atom, Å": 0.3, "distance from the site's middle, Å": 0.28, "swelling of the crystal at a fixed number of sites, Å³, from the stress": 15.0, "Bader charge, e": 1.39, "host atoms' median Bader charges, e": {"Ni": -0.53, "Si": 0.53}}, "search": {"starts": 1}}, {"defect": "Hf on the Si site", "the added resistivity in the dilute limit, in µΩ·cm per at.%, as a mean over directions": {"r²SCAN": 18.5, "PBEsol": 18.3, "RPBE": 17.6, "LAK": 18.0}, "the methods' range, as % of their mean": 5, "that resistivity along each axis, in r²SCAN": {"a": 15.4, "b": 22.8, "c": 17.4}, "that resistivity from the small cell, in r²SCAN": {"relaxed": 19.3, "with the host's atoms left on their sites": 13.3, "relaxed, with spin–orbit coupling": 19.4}, "the relaxed defect, in r²SCAN": {"nearest atoms' distances from it, Å (and those of their sites in the perfect crystal)": ["2 Ni at 2.43 (2.12)", "2 Ni at 2.54 (2.37)", "1 Ni at 2.56 (2.53)", "1 Ni at 2.62 (2.64)", "2 Si at 2.80 (2.73)", "1 Si at 2.96 (2.93)", "1 Si at 2.97 (3.04)"], "largest move of a host atom, Å": 0.33, "distance from the site's middle, Å": 0.32, "swelling of the crystal at a fixed number of sites, Å³, from the stress": 8.9, "Bader charge, e": 1.67, "host atoms' median Bader charges, e": {"Ni": -0.52, "Si": 0.52}}, "search": {"starts": 1}}], "where it sits": {"about": "Each place's energy over the lowest one's, in eV, with any host atom that it replaces returned to the crystal. Vibrations are left out, and this doesn't say how much dissolves. The energies depend on the host's chemical potentials, and are given at the two outer bounds, where one of its own point defects costs nothing. A compound that forms a second phase first can stop an eV or more short of either. A functional is left out if those defects lack it, or if in it they would form by themselves. A place that is lowest at both bounds is lowest at any composition, and otherwise these don't settle it.", "at the bound that is rich in Ni": {"on the Ni site": {"r²SCAN": 2.9, "PBEsol": 2.78, "RPBE": 2.48}, "on the Si site": {"r²SCAN": 0.0, "PBEsol": 0.0, "RPBE": 0.0}}, "at the bound that is rich in Si": {"on the Ni site": {"r²SCAN": 0.0, "PBEsol": 0.0, "RPBE": 0.0}, "on the Si site": {"r²SCAN": 1.31, "PBEsol": 1.35, "RPBE": 1.26}}, "halfway between those": {"on the Ni site": {"r²SCAN": 0.79, "PBEsol": 0.72, "RPBE": 0.61}, "on the Si site": {"r²SCAN": 0.0, "PBEsol": 0.0, "RPBE": 0.0}}}, "series": ["The resistivity of Hf in place of an atom in conductors for wiring", "The resistivity of foreign atoms on the Ni site of NiSi", "The resistivity of foreign atoms on the Si site of NiSi"], "structures, in r²SCAN": {"crystal": {"primitive vectors, Å": [[0.0, -3.3428, 0.0], [-5.1118, 0.0, 0.0], [0.0, 0.0, -5.5733]], "atoms, Å": ["Ni -5.0729 -2.5071 -1.7332", "Ni -2.5949 -0.8357 -4.5198", "Ni -0.039 -0.8357 -3.8401", "Ni -2.517 -2.5071 -1.0535", "Si -4.1978 -2.5071 -5.1098", "Si -3.47 -0.8357 -2.3232", "Si -0.914 -0.8357 -0.4635", "Si -1.6419 -2.5071 -3.2501"], "supercell, in primitive vectors": [[-3, 2, 0], [-3, -2, 0], [3, 0, 2]]}, "Hf on the Ni site": {"place in the crystal, Å": [-5.073, -2.507, -1.733], "nearest atoms, from there": ["Hf 0.141 0 -0.246", "Si -0.979 1.663 1.385", "Si -0.979 -1.663 1.385", "Si 0.87 0 2.29", "Si -1.882 0 -1.719", "Ni -2.584 0 0.605", "Ni 2.585 0 0.643", "Si 1.787 -1.904 -0.65", "Si 1.787 1.904 -0.65", "Ni -0.068 1.78 -2.196", "Ni -0.068 -1.78 -2.196", "Ni 0.005 -3.236 0.021", "Ni 0.005 3.236 0.021", "Si 0.85 0 -3.345", "Si 3.425 0 -1.54", "Ni -0.085 -1.701 3.544", "Ni -0.085 1.701 3.544", "Si -3.522 1.698 -0.617", "Si -3.522 -1.698 -0.617", "Si -1.691 3.335 -1.498", "Si -1.691 -3.335 -1.498", "Ni 2.483 1.675 2.802", "Ni 2.483 -1.675 2.802", "Si 0.891 3.341 2.217", "Si 0.891 -3.341 2.217", "Ni 2.496 -1.691 -2.814", "Ni 2.496 1.691 -2.814"]}, "Hf on the Si site": {"place in the crystal, Å": [-4.198, -2.507, -5.11], "nearest atoms, from there": ["Hf -0.06 0 0.317", "Ni 1.738 0 -1.509", "Ni -0.877 0 -2.168", "Ni 1.701 -1.814 0.559", "Ni 1.701 1.814 0.559", "Ni -1.073 1.968 1.331", "Ni -1.073 -1.968 1.331", "Si -1.848 -1.743 -0.956", "Si -1.848 1.743 -0.956", "Si 2.54 0 1.749", "Si -2.587 0 1.854", "Si 0.714 1.659 -2.743", "Si 0.714 -1.659 -2.743", "Si 0.707 -1.709 2.729", "Si 0.707 1.709 2.729", "Si 0.016 -3.355 -0.063", "Si 0.016 3.355 -0.063", "Ni -0.855 0 3.289", "Ni -3.407 0 -1.501", "Si 3.33 1.678 -0.956", "Si 3.33 -1.678 -0.956", "Ni -3.528 1.696 0.6", "Ni -3.528 -1.696 0.6", "Ni 1.707 3.363 -1.543", "Ni 1.707 -3.363 -1.543", "Ni -0.873 3.398 -2.23", "Ni -0.873 -3.398 -2.23"]}}, "run_times": ["r²SCAN relaxation of the perfect crystal in our DFT code (8 atoms): 19 s on 8 vCPUs (AMD EPYC).", "r²SCAN relaxations from several starts, without symmetry, in our DFT code, 2 runs (64 atoms): 495 to 710 s each on 16 vCPUs (Intel Xeon).", "r²SCAN search for lower electronic states in our DFT code, 2 runs (64 atoms): 268 to 594 s each on 16 vCPUs (AMD EPYC 9R45, Intel Xeon 6975P-C).", "PBEsol stresses of the perfect crystal, for its volume, in our DFT code (8 atoms): 35 s on 8 vCPUs (AMD EPYC).", "PBEsol search for lower electronic states in our DFT code, 2 runs (64 atoms): 187 to 240 s each on 16 vCPUs (Intel Xeon, Intel Xeon 6975P-C).", "RPBE stresses of the perfect crystal, for its volume, in our DFT code (8 atoms): 35 s on 8 vCPUs (AMD EPYC).", "RPBE search for lower electronic states in our DFT code, 2 runs (64 atoms): 148 to 213 s each on 16 vCPUs (AMD EPYC, Intel Xeon).", "r²SCAN relaxation in our DFT code, 2 runs (192 atoms): 279 to 685 s each on 16 vCPUs (AMD EPYC, AMD EPYC 9755).", "r²SCAN residual resistivity in our DFT code, 6 runs (64 to 192 atoms): 183 to 816 s each on 16 vCPUs (AMD EPYC, Intel Xeon, Intel Xeon 6975P-C).", "PBEsol residual resistivity in our DFT code, 2 runs (192 atoms): 233 to 503 s each on 16 vCPUs (AMD EPYC, Intel Xeon 6975P-C).", "RPBE residual resistivity in our DFT code, 2 runs (192 atoms): 329 to 541 s each on 16 vCPUs (AMD EPYC, Intel Xeon).", "LAK stresses of the perfect crystal, for its volume, in our DFT code (8 atoms): 39 s on 8 vCPUs (AMD EPYC).", "LAK residual resistivity in our DFT code, 2 runs (192 atoms): 464 to 475 s each on 16 vCPUs (Intel Xeon, Intel Xeon 6975P-C).", "r²SCAN+SOC residual resistivity in our DFT code, 2 runs (64 atoms): 1,739 to 1,848 s each on 16 vCPUs (AMD EPYC, Intel Xeon).", "r²SCAN single point on the perfect supercell in our DFT code, 2 runs (64 to 192 atoms): 13 to 29 s each on 16 vCPUs (AMD EPYC).", "PBEsol single point on the perfect supercell in our DFT code (192 atoms): 24 s on 16 vCPUs (AMD EPYC).", "RPBE single point on the perfect supercell in our DFT code (192 atoms): 25 s on 16 vCPUs (AMD EPYC).", "r²SCAN stresses of the perfect crystal, for its volume, in our DFT code (8 atoms): 59 s on 8 vCPUs (AMD EPYC)."]}